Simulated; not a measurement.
{"formula": "CsTcH2F8", "space_group": "P-1", "property": "orbital make-up of the electronic states", "method": {"name": "r²SCAN, with Löwdin's projections of the states", "program": "our DFT code", "known_error": "In our tests on 61 crystals, our DFT code and VASP agreed within 0.05 eV on a centre and 1 point on a share nine times in ten, but another choice of orbitals often changes a share by 10 to 60% of itself, and typically moves a centre by 0.1 eV, or by 0.3 for an early metal's d and 0.7 for a metal's p."}, "notes": ["Our DFT code projects the states on free atoms' orbitals, made orthogonal by Löwdin's method, and our own script averages over energy, so counts and shares are approximate.", "A shell's centre is the mean energy of the middle 80% of its filled states, over all its element's atoms, and its marks are the means around their 10% and 90% points. Its count includes its share of the bonds, so a formally empty shell has one too.", "What a shell has below the lowest energy that is counted, as in the 2s bands of N, O and F, is left out, so its count can be short.", "Energies are from the valence-band top, and states are counted down to −12 eV, or −17 for Cs 5p. A shell may have gaps between its marks, so its centre is a mean and needn't be a level. Weight in a distant band can pull a mark far out, and the centre too.", "The shares of the highest filled and the lowest empty state are means over any states that are degenerate with them. Those within 0.3 eV can differ, since a flatter band nearby can outweigh that state.", "The rest of the states lies in shells that aren't named, such as most elements' outer s, or in no orbital, as between the atoms. Most metals' empty p shells aren't projected on, so their neighbours' counts and shares take in part of that weight.", "The empty d shell of Cs isn't projected on, so the other atoms' shares take in part of that weight.", "These states are calculated without spin–orbit coupling, which would split Cs 5p.", "The remaining notes are on the crystal's structure and ground state.", "r²SCAN can choose the wrong magnetic order, or give one to a crystal that really has none."], "caution": "The crystal's structure or ground state is in some doubt; see the notes after the results.", "structure": {"cell": {"a": 5.6, "b": 5.123, "c": 7.974, "alpha": 87.57, "beta": 117.34, "gamma": 112.22}, "sites": [["Cs", "1a", 0, 0, 0], ["Tc", "1g", 0, -0.5, 0.5], ["H", "2i", 0.4465, 0.3057, 0.8259], ["F", "2i", 0.1406, 0.4271, 0.3455], ["F", "2i", 0.3615, 0.7959, 0.6491], ["F", "2i", 0.1343, 0.2418, 0.6646], ["F", "2i", 0.3733, 0.6606, 1.0604]], "relaxed_in": "r²SCAN", "starting_structure": "a calculated one from the Alexandria database"}, "values": {"filled_shells": {"Cs 5p": {"electrons_per_atom": 6.0, "centre_eV": -5.46, "lower_mark_eV": -6.1, "upper_mark_eV": -4.1}, "Tc 4d": {"electrons_per_atom": 4.2, "centre_eV": -4.54, "lower_mark_eV": -6.9, "upper_mark_eV": 0.0}, "H 1s": {"electrons_per_atom": 0.3, "centre_eV": -7.1, "lower_mark_eV": -7.4, "upper_mark_eV": -6.0}, "F 2p": {"electrons_per_atom": 5.5, "centre_eV": -3.89, "lower_mark_eV": -6.5, "upper_mark_eV": -2.7}}, "shares_within_0.3_eV_of_the_valence_band_top_percent": {"Tc 4d": 58, "F 2p": 40, "the rest": 2}, "shares_within_0.3_eV_of_the_conduction_band_bottom_percent": {"Tc 4d": 62, "F 2p": 36, "the rest": 2}, "shares_of_the_highest_filled_state_percent": {"Tc 4d": 57, "F 2p": 41, "the rest": 1}, "shares_of_the_lowest_empty_state_percent": {"Tc 4d": 62, "F 2p": 36, "the rest": 2}, "other_spins_edge_below_the_valence_band_top_eV": 2.45, "other_spins_edge_above_the_conduction_band_bottom_eV": 0.88, "top_and_bottom_have_opposite_spins": false}, "ground_state": {"method": "r²SCAN", "program": "our DFT code", "energy_above_hull_meV_per_atom": 0, "magnetic_order": "ferromagnetic", "kind_of_order_is_decided_in_this_method": false}, "notes_on_the_results": {"notes": ["The highest energy at which Cs 5p holds most of the states is −5.24 eV, with no empty range between that and the next filled states.", "The remaining notes are on the crystal's structure and ground state.", "The magnetic order is undecided, since the lowest states are too close to rank with confidence.", "Without a U, the gap in r²SCAN of a compound with moments on an open d shell can be several times too narrow."]}, "run_times": {"this_property": ["Our DFT code, r²SCAN single point with density of states (12 atoms, 180 k-points, 1,056-point k-mesh for the density of states, spin-polarised): 51 s on 16 vCPUs (AMD EPYC)."]}}